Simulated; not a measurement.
{"series": "on α-cristobalite SiO₂(101) with 4.9 single silanols per nm²: first a precursor of Al binds at O–H and loses Me as CH₄; and in this step N₂H₄ replaces the grafted group's Me with NHNH₂, releasing CH₄", "what_changes": "the rest of the precursor", "about": "These values are gathered from the members' own records, and the series may have further members that aren't given here. A pair of members is compared in the methods that have both. The methods disagree on it if two put it in opposite orders, each by more than any stated margin, and it's otherwise too close to tell if one is within that margin. Signs are counted likewise. A percentage is null where the mean size is within the margin. Agreement between methods doesn't show that they're right.", "quantities": [{"quantity": "the barrier from the lowest earlier minimum on the surface to the saddle, in eV", "methods_and_checks": ["Plane-wave PAW DFT on slabs in VASP 6.6.1, with no zero-point terms. A learned potential proposed the structures, r²SCAN+rVV10 converged them, and any other method is a single point on those. This sort of step missed our check against measurements. Against 4 measured apparent activation energies, of silanes with silica's OH and of water with Al–CH₃, with zero-point terms added, r²SCAN+rVV10 was off by 0.27 eV on average (31% of their mean size), and too low in 2. On the same structures the error was 0.26 eV (30%) in HSE06-D3(BJ), 0.28 eV (33%) in rev-vdW-DF2, 0.48 eV (56%) in RPBE. Of 5 differences over 0.3 eV between those cases, r²SCAN+rVV10 had the right sign in 3, and was off by 0.45 eV (55%) on average. One reference was measured in supercritical CO₂, and one is our slope through two measured rates. No barrier of a metal precursor, or on a nitride, was checked. As a rough test of energies, one molecule's ligand exchanges in r²SCAN+rVV10 released this share of a whole cycle's measured heat, which includes the film's condensation: 72% for Al₂O₃. These checks, and any counts of repeated searches, are from calculations in our DFT code, another code. On our DFT code's structures for 81 cases, VASP's barriers and energies differed from that code's by a mean 0.016 eV in r²SCAN+rVV10 (1.4% of their mean size), by 0.009 eV or less in HSE06-D3(BJ) and RPBE (under 1%), and by 0.031 eV in rev-vdW-DF2 (3%). In the 38 quickest of 64 cases that were repeated whole, r²SCAN+rVV10's values differed by a median 0.013 eV (1%). But three of those searches ended with another path or site, and had values up to fourfold, or 1.5 eV, apart. RPBE has no dispersion term, so can put a state that dispersion binds, as it does a large adsorbed molecule, far too high. The methods' agreement is therefore also counted without it. A value “on a cluster” is a hybrid's on the slab, corrected to the named method on a cluster that is cut from it, and so isn't independent of that hybrid's."], "members": [{"member": "AlMe₂(OiPr) monomer", "r²SCAN+rVV10": 1.48, "CCSD(T) on a cluster": 1.71, "HSE06-D3(BJ)": 1.53, "rev-vdW-DF2": 1.44, "RPBE": 1.4, "ωB97M-V on a cluster": 1.66}, {"member": "AlMe₂Cl monomer", "note": "Its own record lists a doubt.", "r²SCAN+rVV10": 1.32, "CCSD(T) on a cluster": 1.52, "HSE06-D3(BJ)": 1.39, "rev-vdW-DF2": 1.26, "RPBE": 1.31, "ωB97M-V on a cluster": 1.51}], "agreement": {"margin": 0.03, "all methods but CCSD(T) on a cluster and RPBE and ωB97M-V on a cluster": {"on_each_member's_sign": {"agree": 2, "disagree": 0}, "on_each_pair's_order": {"agree": 1, "disagree": 0}}, "all methods": {"on_each_member's_sign": {"agree": 2, "disagree": 0}, "on_each_pair's_order": {"agree": 1, "disagree": 0}}, "HSE06-D3(BJ) against r²SCAN+rVV10": {"on_each_member's_sign": {"agree": 2, "disagree": 0}, "on_each_pair's_order": {"agree": 1, "disagree": 0}, "mean_difference": 0.06, "mean_absolute_difference_as_percent_of_the_mean_size": 4.3, "mean_absolute_difference_in_changes_between_members_as_percent_of_their_mean_size": 12.5}, "rev-vdW-DF2 against r²SCAN+rVV10": {"on_each_member's_sign": {"agree": 2, "disagree": 0}, "on_each_pair's_order": {"agree": 1, "disagree": 0}, "mean_difference": -0.05, "mean_absolute_difference_as_percent_of_the_mean_size": 3.6, "mean_absolute_difference_in_changes_between_members_as_percent_of_their_mean_size": 12.5}, "CCSD(T) on a cluster against r²SCAN+rVV10": {"on_each_member's_sign": {"agree": 2, "disagree": 0}, "on_each_pair's_order": {"agree": 1, "disagree": 0}, "mean_difference": 0.215, "mean_absolute_difference_as_percent_of_the_mean_size": 15.4, "mean_absolute_difference_in_changes_between_members_as_percent_of_their_mean_size": 18.8}, "RPBE against r²SCAN+rVV10": {"on_each_member's_sign": {"agree": 2, "disagree": 0}, "on_each_pair's_order": {"agree": 1, "disagree": 0}, "mean_difference": -0.045, "mean_absolute_difference_as_percent_of_the_mean_size": 3.2, "mean_absolute_difference_in_changes_between_members_as_percent_of_their_mean_size": 43.8}, "ωB97M-V on a cluster against r²SCAN+rVV10": {"on_each_member's_sign": {"agree": 2, "disagree": 0}, "on_each_pair's_order": {"agree": 1, "disagree": 0}, "mean_difference": 0.185, "mean_absolute_difference_as_percent_of_the_mean_size": 13.2, "mean_absolute_difference_in_changes_between_members_as_percent_of_their_mean_size": 6.3}}}, {"quantity": "the largest rise on the whole way from the reactants to the products, any desorption included, in eV", "methods_and_checks": ["Plane-wave PAW DFT on slabs in VASP 6.6.1, with no zero-point terms. A learned potential proposed the structures, r²SCAN+rVV10 converged them, and any other method is a single point on those. This sort of step missed our check against measurements. Against 4 measured apparent activation energies, of silanes with silica's OH and of water with Al–CH₃, with zero-point terms added, r²SCAN+rVV10 was off by 0.27 eV on average (31% of their mean size), and too low in 2. On the same structures the error was 0.26 eV (30%) in HSE06-D3(BJ), 0.28 eV (33%) in rev-vdW-DF2, 0.48 eV (56%) in RPBE. Of 5 differences over 0.3 eV between those cases, r²SCAN+rVV10 had the right sign in 3, and was off by 0.45 eV (55%) on average. One reference was measured in supercritical CO₂, and one is our slope through two measured rates. No barrier of a metal precursor, or on a nitride, was checked. As a rough test of energies, one molecule's ligand exchanges in r²SCAN+rVV10 released this share of a whole cycle's measured heat, which includes the film's condensation: 72% for Al₂O₃. These checks, and any counts of repeated searches, are from calculations in our DFT code, another code. On our DFT code's structures for 81 cases, VASP's barriers and energies differed from that code's by a mean 0.016 eV in r²SCAN+rVV10 (1.4% of their mean size), by 0.009 eV or less in HSE06-D3(BJ) and RPBE (under 1%), and by 0.031 eV in rev-vdW-DF2 (3%). In the 38 quickest of 64 cases that were repeated whole, r²SCAN+rVV10's values differed by a median 0.013 eV (1%). But three of those searches ended with another path or site, and had values up to fourfold, or 1.5 eV, apart. RPBE has no dispersion term, so can put a state that dispersion binds, as it does a large adsorbed molecule, far too high. The methods' agreement is therefore also counted without it. A value “on a cluster” is a hybrid's on the slab, corrected to the named method on a cluster that is cut from it, and so isn't independent of that hybrid's."], "members": [{"member": "AlMe₂(OiPr) monomer", "r²SCAN+rVV10": 1.48, "CCSD(T) on a cluster": 1.71, "HSE06-D3(BJ)": 1.53, "rev-vdW-DF2": 1.44, "RPBE": 1.4, "ωB97M-V on a cluster": 1.66}, {"member": "AlMe₂Cl monomer", "note": "Its own record lists a doubt.", "r²SCAN+rVV10": 1.32, "CCSD(T) on a cluster": 1.52, "HSE06-D3(BJ)": 1.39, "rev-vdW-DF2": 1.26, "RPBE": 1.31, "ωB97M-V on a cluster": 1.51}], "agreement": {"margin": 0.03, "all methods but CCSD(T) on a cluster and RPBE and ωB97M-V on a cluster": {"on_each_member's_sign": {"agree": 2, "disagree": 0}, "on_each_pair's_order": {"agree": 1, "disagree": 0}}, "all methods": {"on_each_member's_sign": {"agree": 2, "disagree": 0}, "on_each_pair's_order": {"agree": 1, "disagree": 0}}, "HSE06-D3(BJ) against r²SCAN+rVV10": {"on_each_member's_sign": {"agree": 2, "disagree": 0}, "on_each_pair's_order": {"agree": 1, "disagree": 0}, "mean_difference": 0.06, "mean_absolute_difference_as_percent_of_the_mean_size": 4.3, "mean_absolute_difference_in_changes_between_members_as_percent_of_their_mean_size": 12.5}, "rev-vdW-DF2 against r²SCAN+rVV10": {"on_each_member's_sign": {"agree": 2, "disagree": 0}, "on_each_pair's_order": {"agree": 1, "disagree": 0}, "mean_difference": -0.05, "mean_absolute_difference_as_percent_of_the_mean_size": 3.6, "mean_absolute_difference_in_changes_between_members_as_percent_of_their_mean_size": 12.5}, "CCSD(T) on a cluster against r²SCAN+rVV10": {"on_each_member's_sign": {"agree": 2, "disagree": 0}, "on_each_pair's_order": {"agree": 1, "disagree": 0}, "mean_difference": 0.215, "mean_absolute_difference_as_percent_of_the_mean_size": 15.4, "mean_absolute_difference_in_changes_between_members_as_percent_of_their_mean_size": 18.8}, "RPBE against r²SCAN+rVV10": {"on_each_member's_sign": {"agree": 2, "disagree": 0}, "on_each_pair's_order": {"agree": 1, "disagree": 0}, "mean_difference": -0.045, "mean_absolute_difference_as_percent_of_the_mean_size": 3.2, "mean_absolute_difference_in_changes_between_members_as_percent_of_their_mean_size": 43.8}, "ωB97M-V on a cluster against r²SCAN+rVV10": {"on_each_member's_sign": {"agree": 2, "disagree": 0}, "on_each_pair's_order": {"agree": 1, "disagree": 0}, "mean_difference": 0.185, "mean_absolute_difference_as_percent_of_the_mean_size": 13.2, "mean_absolute_difference_in_changes_between_members_as_percent_of_their_mean_size": 6.3}}}, {"quantity": "the saddle's energy from the gas, in eV", "methods_and_checks": ["Plane-wave PAW DFT on slabs in VASP 6.6.1, with no zero-point terms. A learned potential proposed the structures, r²SCAN+rVV10 converged them, and any other method is a single point on those. This sort of step missed our check against measurements. Against 4 measured apparent activation energies, of silanes with silica's OH and of water with Al–CH₃, with zero-point terms added, r²SCAN+rVV10 was off by 0.27 eV on average (31% of their mean size), and too low in 2. On the same structures the error was 0.26 eV (30%) in HSE06-D3(BJ), 0.28 eV (33%) in rev-vdW-DF2, 0.48 eV (56%) in RPBE. Of 5 differences over 0.3 eV between those cases, r²SCAN+rVV10 had the right sign in 3, and was off by 0.45 eV (55%) on average. One reference was measured in supercritical CO₂, and one is our slope through two measured rates. No barrier of a metal precursor, or on a nitride, was checked. As a rough test of energies, one molecule's ligand exchanges in r²SCAN+rVV10 released this share of a whole cycle's measured heat, which includes the film's condensation: 72% for Al₂O₃. These checks, and any counts of repeated searches, are from calculations in our DFT code, another code. On our DFT code's structures for 81 cases, VASP's barriers and energies differed from that code's by a mean 0.016 eV in r²SCAN+rVV10 (1.4% of their mean size), by 0.009 eV or less in HSE06-D3(BJ) and RPBE (under 1%), and by 0.031 eV in rev-vdW-DF2 (3%). In the 38 quickest of 64 cases that were repeated whole, r²SCAN+rVV10's values differed by a median 0.013 eV (1%). But three of those searches ended with another path or site, and had values up to fourfold, or 1.5 eV, apart. RPBE has no dispersion term, so can put a state that dispersion binds, as it does a large adsorbed molecule, far too high. The methods' agreement is therefore also counted without it. A value “on a cluster” is a hybrid's on the slab, corrected to the named method on a cluster that is cut from it, and so isn't independent of that hybrid's."], "members": [{"member": "AlMe₂(OiPr) monomer", "r²SCAN+rVV10": 0.47, "CCSD(T) on a cluster": 0.77, "HSE06-D3(BJ)": 0.57, "rev-vdW-DF2": 0.52, "RPBE": 0.94, "ωB97M-V on a cluster": 0.73}, {"member": "AlMe₂Cl monomer", "note": "Its own record lists a doubt.", "r²SCAN+rVV10": 0.01, "CCSD(T) on a cluster": 0.25, "HSE06-D3(BJ)": 0.09, "rev-vdW-DF2": 0.05, "RPBE": 0.44, "ωB97M-V on a cluster": 0.24}], "agreement": {"margin": 0.03, "all methods but CCSD(T) on a cluster and RPBE and ωB97M-V on a cluster": {"on_each_member's_sign": {"agree": 1, "disagree": 0, "too_close_to_tell": 1}, "on_each_pair's_order": {"agree": 1, "disagree": 0}}, "all methods": {"on_each_member's_sign": {"agree": 1, "disagree": 0, "too_close_to_tell": 1}, "on_each_pair's_order": {"agree": 1, "disagree": 0}}, "HSE06-D3(BJ) against r²SCAN+rVV10": {"on_each_member's_sign": {"agree": 1, "disagree": 0, "too_close_to_tell": 1}, "on_each_pair's_order": {"agree": 1, "disagree": 0}, "mean_difference": 0.09, "mean_absolute_difference_as_percent_of_the_mean_size": 37.5, "mean_absolute_difference_in_changes_between_members_as_percent_of_their_mean_size": 4.3}, "rev-vdW-DF2 against r²SCAN+rVV10": {"on_each_member's_sign": {"agree": 1, "disagree": 0, "too_close_to_tell": 1}, "on_each_pair's_order": {"agree": 1, "disagree": 0}, "mean_difference": 0.045, "mean_absolute_difference_as_percent_of_the_mean_size": 18.8, "mean_absolute_difference_in_changes_between_members_as_percent_of_their_mean_size": 2.2}, "CCSD(T) on a cluster against r²SCAN+rVV10": {"on_each_member's_sign": {"agree": 1, "disagree": 0, "too_close_to_tell": 1}, "on_each_pair's_order": {"agree": 1, "disagree": 0}, "mean_difference": 0.27, "mean_absolute_difference_as_percent_of_the_mean_size": 112.5, "mean_absolute_difference_in_changes_between_members_as_percent_of_their_mean_size": 13.0}, "RPBE against r²SCAN+rVV10": {"on_each_member's_sign": {"agree": 1, "disagree": 0, "too_close_to_tell": 1}, "on_each_pair's_order": {"agree": 1, "disagree": 0}, "mean_difference": 0.45, "mean_absolute_difference_as_percent_of_the_mean_size": 187.5, "mean_absolute_difference_in_changes_between_members_as_percent_of_their_mean_size": 8.7}, "ωB97M-V on a cluster against r²SCAN+rVV10": {"on_each_member's_sign": {"agree": 1, "disagree": 0, "too_close_to_tell": 1}, "on_each_pair's_order": {"agree": 1, "disagree": 0}, "mean_difference": 0.245, "mean_absolute_difference_as_percent_of_the_mean_size": 102.1, "mean_absolute_difference_in_changes_between_members_as_percent_of_their_mean_size": 6.5}}}, {"quantity": "the adsorption energy, in eV", "methods_and_checks": ["Plane-wave PAW DFT on slabs in VASP 6.6.1, with no zero-point terms. A learned potential proposed the structures, r²SCAN+rVV10 converged them, and any other method is a single point on those. This sort of step missed our check against measurements. Against 4 measured apparent activation energies, of silanes with silica's OH and of water with Al–CH₃, with zero-point terms added, r²SCAN+rVV10 was off by 0.27 eV on average (31% of their mean size), and too low in 2. On the same structures the error was 0.26 eV (30%) in HSE06-D3(BJ), 0.28 eV (33%) in rev-vdW-DF2, 0.48 eV (56%) in RPBE. Of 5 differences over 0.3 eV between those cases, r²SCAN+rVV10 had the right sign in 3, and was off by 0.45 eV (55%) on average. One reference was measured in supercritical CO₂, and one is our slope through two measured rates. No barrier of a metal precursor, or on a nitride, was checked. As a rough test of energies, one molecule's ligand exchanges in r²SCAN+rVV10 released this share of a whole cycle's measured heat, which includes the film's condensation: 72% for Al₂O₃. These checks, and any counts of repeated searches, are from calculations in our DFT code, another code. On our DFT code's structures for 81 cases, VASP's barriers and energies differed from that code's by a mean 0.016 eV in r²SCAN+rVV10 (1.4% of their mean size), by 0.009 eV or less in HSE06-D3(BJ) and RPBE (under 1%), and by 0.031 eV in rev-vdW-DF2 (3%). In the 38 quickest of 64 cases that were repeated whole, r²SCAN+rVV10's values differed by a median 0.013 eV (1%). But three of those searches ended with another path or site, and had values up to fourfold, or 1.5 eV, apart. RPBE has no dispersion term, so can put a state that dispersion binds, as it does a large adsorbed molecule, far too high. The methods' agreement is therefore also counted without it. A value “on a cluster” is a hybrid's on the slab, corrected to the named method on a cluster that is cut from it, and so isn't independent of that hybrid's."], "members": [{"member": "AlMe₂(OiPr) monomer", "note": "In its adsorbed state a bond of the surface's own has already changed.", "r²SCAN+rVV10": -1.01, "CCSD(T) on a cluster": -0.94, "HSE06-D3(BJ)": -0.97, "rev-vdW-DF2": -0.93, "RPBE": -0.46, "ωB97M-V on a cluster": -0.93}, {"member": "AlMe₂Cl monomer", "note": "Its own record lists a doubt. In its adsorbed state a bond of the surface's own has already changed.", "r²SCAN+rVV10": -1.32, "CCSD(T) on a cluster": -1.27, "HSE06-D3(BJ)": -1.3, "rev-vdW-DF2": -1.21, "RPBE": -0.87, "ωB97M-V on a cluster": -1.27}], "agreement": {"margin": 0.03, "all methods but CCSD(T) on a cluster and RPBE and ωB97M-V on a cluster": {"on_each_member's_sign": {"agree": 2, "disagree": 0}, "on_each_pair's_order": {"agree": 1, "disagree": 0}}, "all methods": {"on_each_member's_sign": {"agree": 2, "disagree": 0}, "on_each_pair's_order": {"agree": 1, "disagree": 0}}, "HSE06-D3(BJ) against r²SCAN+rVV10": {"on_each_member's_sign": {"agree": 2, "disagree": 0}, "on_each_pair's_order": {"agree": 1, "disagree": 0}, "mean_difference": 0.03, "mean_absolute_difference_as_percent_of_the_mean_size": 2.6, "mean_absolute_difference_in_changes_between_members_as_percent_of_their_mean_size": 6.5}, "rev-vdW-DF2 against r²SCAN+rVV10": {"on_each_member's_sign": {"agree": 2, "disagree": 0}, "on_each_pair's_order": {"agree": 1, "disagree": 0}, "mean_difference": 0.095, "mean_absolute_difference_as_percent_of_the_mean_size": 8.2, "mean_absolute_difference_in_changes_between_members_as_percent_of_their_mean_size": 9.7}, "CCSD(T) on a cluster against r²SCAN+rVV10": {"on_each_member's_sign": {"agree": 2, "disagree": 0}, "on_each_pair's_order": {"agree": 1, "disagree": 0}, "mean_difference": 0.06, "mean_absolute_difference_as_percent_of_the_mean_size": 5.2, "mean_absolute_difference_in_changes_between_members_as_percent_of_their_mean_size": 6.5}, "RPBE against r²SCAN+rVV10": {"on_each_member's_sign": {"agree": 2, "disagree": 0}, "on_each_pair's_order": {"agree": 1, "disagree": 0}, "mean_difference": 0.5, "mean_absolute_difference_as_percent_of_the_mean_size": 42.9, "mean_absolute_difference_in_changes_between_members_as_percent_of_their_mean_size": 32.3}, "ωB97M-V on a cluster against r²SCAN+rVV10": {"on_each_member's_sign": {"agree": 2, "disagree": 0}, "on_each_pair's_order": {"agree": 1, "disagree": 0}, "mean_difference": 0.065, "mean_absolute_difference_as_percent_of_the_mean_size": 5.6, "mean_absolute_difference_in_changes_between_members_as_percent_of_their_mean_size": 9.7}}}, {"quantity": "the reaction energy, in eV", "methods_and_checks": ["Plane-wave PAW DFT on slabs in VASP 6.6.1, with no zero-point terms. A learned potential proposed the structures, r²SCAN+rVV10 converged them, and any other method is a single point on those. This sort of step missed our check against measurements. Against 4 measured apparent activation energies, of silanes with silica's OH and of water with Al–CH₃, with zero-point terms added, r²SCAN+rVV10 was off by 0.27 eV on average (31% of their mean size), and too low in 2. On the same structures the error was 0.26 eV (30%) in HSE06-D3(BJ), 0.28 eV (33%) in rev-vdW-DF2, 0.48 eV (56%) in RPBE. Of 5 differences over 0.3 eV between those cases, r²SCAN+rVV10 had the right sign in 3, and was off by 0.45 eV (55%) on average. One reference was measured in supercritical CO₂, and one is our slope through two measured rates. No barrier of a metal precursor, or on a nitride, was checked. As a rough test of energies, one molecule's ligand exchanges in r²SCAN+rVV10 released this share of a whole cycle's measured heat, which includes the film's condensation: 72% for Al₂O₃. These checks, and any counts of repeated searches, are from calculations in our DFT code, another code. On our DFT code's structures for 81 cases, VASP's barriers and energies differed from that code's by a mean 0.016 eV in r²SCAN+rVV10 (1.4% of their mean size), by 0.009 eV or less in HSE06-D3(BJ) and RPBE (under 1%), and by 0.031 eV in rev-vdW-DF2 (3%). In the 38 quickest of 64 cases that were repeated whole, r²SCAN+rVV10's values differed by a median 0.013 eV (1%). But three of those searches ended with another path or site, and had values up to fourfold, or 1.5 eV, apart. RPBE has no dispersion term, so can put a state that dispersion binds, as it does a large adsorbed molecule, far too high. The methods' agreement is therefore also counted without it. A value “on a cluster” is a hybrid's on the slab, corrected to the named method on a cluster that is cut from it, and so isn't independent of that hybrid's."], "members": [{"member": "AlMe₂(OiPr) monomer", "r²SCAN+rVV10": -1.2, "HSE06-D3(BJ)": -1.08, "rev-vdW-DF2": -1.12, "RPBE": -0.84}, {"member": "AlMe₂Cl monomer", "note": "Its own record lists a doubt.", "r²SCAN+rVV10": -1.28, "HSE06-D3(BJ)": -1.17, "rev-vdW-DF2": -1.22, "RPBE": -0.98}], "agreement": {"margin": 0.03, "all methods but RPBE": {"on_each_member's_sign": {"agree": 2, "disagree": 0}, "on_each_pair's_order": {"agree": 1, "disagree": 0}}, "all methods": {"on_each_member's_sign": {"agree": 2, "disagree": 0}, "on_each_pair's_order": {"agree": 1, "disagree": 0}}, "HSE06-D3(BJ) against r²SCAN+rVV10": {"on_each_member's_sign": {"agree": 2, "disagree": 0}, "on_each_pair's_order": {"agree": 1, "disagree": 0}, "mean_difference": 0.115, "mean_absolute_difference_as_percent_of_the_mean_size": 9.3, "mean_absolute_difference_in_changes_between_members_as_percent_of_their_mean_size": 12.5}, "rev-vdW-DF2 against r²SCAN+rVV10": {"on_each_member's_sign": {"agree": 2, "disagree": 0}, "on_each_pair's_order": {"agree": 1, "disagree": 0}, "mean_difference": 0.07, "mean_absolute_difference_as_percent_of_the_mean_size": 5.6, "mean_absolute_difference_in_changes_between_members_as_percent_of_their_mean_size": 25.0}, "RPBE against r²SCAN+rVV10": {"on_each_member's_sign": {"agree": 2, "disagree": 0}, "on_each_pair's_order": {"agree": 1, "disagree": 0}, "mean_difference": 0.33, "mean_absolute_difference_as_percent_of_the_mean_size": 26.6, "mean_absolute_difference_in_changes_between_members_as_percent_of_their_mean_size": 75.0}}}]}